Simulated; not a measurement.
{"formula": "CuAlTeS", "space_group": "Cc", "property": "Seebeck coefficient against doping and temperature", "of": {"carriers": "electrons"}, "method": {"name": "Boltzmann equation at a constant relaxation time, on r²SCAN's bands with spin–orbit coupling", "program": "The DFT code and BoltzTraP2 26.3.1", "known_error": "In our only tests with gaps over 1 eV in r²SCAN, on three oxides and TiCoSb, whose gaps reach 2.2 eV, it fell short of all 14 measured coefficients, typically by a third."}, "notes": ["BoltzTraP2 interpolated the bands from 410 k-points that symmetry leaves distinct, and misses further points near the edges by about 1 meV.", "Each mass is that of one parabolic band with as many electrons and the same conductivity or Seebeck coefficient.", "The values without an axis are for grains of all orientations side by side. In so low a symmetry the axes are the conductivity's principal ones, which are found anew at each doping and temperature.", "While one sign of carrier conducts, the coefficient depends on how the relaxation time changes with energy, and not on its length. The second set of values has scattering in proportion to the density of states, which in doped crystals missed measurements by more, nearly always falling short, and sometimes had the wrong sign.", "Doping only moves the Fermi level in the static crystal's bands, which is crude at 10²¹ per cm³. Phonon drag and polarons are left out, and whether the crystal can be so doped or so heated isn't calculated.", "The remaining notes are on the crystal's structure and ground state.", "r²SCAN puts Cu's and Ag's filled d levels too high, so such a compound's gap is typically 0.6 to 1.1 eV too narrow, and can close."], "caution": "Some of these results are doubtful; see the notes after them.", "structure": {"cell": {"a": 8.003, "b": 8.001, "c": 6.83, "beta": 124.73}, "sites": [["Cu", "4a", 0, 0.1511, 0], ["Al", "4a", 0.0449, 0.3941, 0.4986], ["Te", "4a", 0.148, 0.121, 0.7497], ["S", "4a", 0.15, 0.3788, 0.249]], "relaxed_in": "r²SCAN", "starting_structure": "a calculated one from the Open Quantum Materials Database"}, "values": {"net_doping_per_cm3": [1e+18, 1e+19, 1e+20, 1e+21], "seebeck_coefficient_microvolt_per_K": {"300 K": [-441, -270, -129, -34], "600 K": [-584, -388, -207, -74], "900 K": [-651, -453, -263, -112]}, "seebeck_coefficient_with_scattering_by_density_of_states_microvolt_per_K": {"300 K": [-267, -96, -59, -5], "600 K": [-431, -242, -110, -18], "900 K": [-525, -330, -161, -37]}, "seebeck_coefficient_by_axis_microvolt_per_K": {"best conducting": {"300 K": [-437, -272, -132, -36], "600 K": [-584, -388, -204, -79], "900 K": [-647, -450, -259, -120]}, "second": {"300 K": [-446, -269, -128, -29], "600 K": [-583, -388, -208, -78], "900 K": [-652, -454, -263, -116]}, "third": {"300 K": [-440, -268, -129, -38], "600 K": [-584, -389, -208, -64], "900 K": [-654, -456, -266, -98]}}, "conductivity_over_relaxation_time_1e18_per_ohm_m_s": {"300 K": [0.084, 0.78, 6.7, 52], "600 K": [0.067, 0.66, 6.3, 50], "900 K": [0.06, 0.59, 5.8, 47]}, "conductivity_over_relaxation_time_by_axis_1e18_per_ohm_m_s": {"best conducting": {"300 K": [0.087, 0.8, 7.2, 55], "600 K": [0.07, 0.7, 6.7, 53], "900 K": [0.062, 0.62, 6.0, 51]}, "second": {"300 K": [0.086, 0.79, 6.6, 51], "600 K": [0.067, 0.67, 6.3, 49], "900 K": [0.06, 0.6, 5.8, 46]}, "third": {"300 K": [0.08, 0.74, 6.2, 51], "600 K": [0.063, 0.62, 5.9, 48], "900 K": [0.057, 0.56, 5.5, 45]}}, "undoped_seebeck_coefficient_microvolt_per_K": {"900 K": -524}, "undoped_seebeck_coefficient_with_scattering_by_density_of_states_microvolt_per_K": {"900 K": -616}, "undoped_seebeck_coefficient_by_axis_microvolt_per_K": {"best conducting": {"900 K": -269}, "second": {"900 K": -630}, "third": {"900 K": -775}}, "undoped_conductivity_over_relaxation_time_1e18_per_ohm_m_s": {"900 K": 9.7e-05}, "undoped_conductivity_over_relaxation_time_by_axis_1e18_per_ohm_m_s": {"best conducting": {"900 K": 0.00012}, "second": {"900 K": 8.7e-05}, "third": {"900 K": 8.5e-05}}, "undoped_carriers_of_each_sign_per_cm3": {"900 K": 1200000000000000.0}, "fermi_level_above_the_conduction_band_bottom_eV": {"300 K": [-0.05, 0.02, 0.11, 0.33], "600 K": [-0.19, -0.06, 0.07, 0.32], "900 K": [-0.35, -0.17, 0.02, 0.29]}, "conductivity_mass_in_electron_masses": {"300 K": [0.33, 0.36, 0.42, 0.54], "600 K": [0.42, 0.43, 0.45, 0.56], "900 K": [0.47, 0.47, 0.49, 0.6]}, "seebeck_mass_in_electron_masses": {"300 K": [0.66, 0.8, 1.1, 1.1], "600 K": [1.0, 1.0, 1.1, 1.3], "900 K": [1.1, 1.1, 1.2, 1.4]}, "highest_power_factor_over_relaxation_time_1e10_W_per_m_K2_s": {"300 K": 11, "600 K": 31, "900 K": 59}, "doping_at_that_power_factor_per_cm3": {"300 K": 1e+20, "600 K": 3e+20, "900 K": 1e+21}, "seebeck_coefficient_at_that_power_factor_microvolt_per_K": {"300 K": -118, "600 K": -136, "900 K": -112}, "gap_of_these_bands_eV": 1.8}, "ground_state": {"method": "r²SCAN", "program": "dft", "energy_above_hull_meV_per_atom": 45, "magnetic_order": "none"}, "notes_on_the_results": {"notes": ["The bands have a gap of 1.80 eV, against a gap of 1.82 eV without spin–orbit coupling.", "Within 0.3 eV of their bottom, the conduction bands have minima at Γ (one valley), at the zone-boundary point k = (0, 0, 0.5) (one valley, shared by 2 bands, 0.05 eV higher) and at Γ (one valley, 0.05 eV higher). Here k is in the reciprocal axes of the conventional cell. Valleys with a barrier of under 15 meV between them count as one.", "The undoped values hang on the gap, and the coefficient above all on the assumption that electrons and holes have the same relaxation time. At 900 K they hold only for a perfect crystal, since a real one's defects can outnumber so few carriers. At 900 K the coefficient can be tens of μV/K off, since the sums count no state over 18 kT from the Fermi level. At 300 and 600 K the gap is too wide for the sums to give them.", "The highest power factor is sought among the dopings of 10¹⁷ to 10²¹ per cm³ that give the coefficient the carriers' own sign, and leave the Fermi level within 0.5 eV of the gap. At 900 K it is still rising at one of those limits."]}, "run_times": {"this_property": ["r²SCAN+SOC single point with band energies, 4 runs (8 atoms, 60 k-points): from 10 s (bands at 5 k-points) to 43 s (bands at 211 k-points) on 16 vCPUs (AMD EPYC), summing to 1.8 min.", "BoltzTraP2, band interpolation and Boltzmann transport (8 atoms, 18 bands, 410 irreducible k-points): 35 s on 4 vCPUs (Intel Xeon).", "BoltzTraP2, band interpolation and search for valleys (8 atoms, 18 bands, 410 irreducible k-points): 30 s on 4 vCPUs (AMD EPYC).", "Together these used 34 vCPU-minutes."]}}